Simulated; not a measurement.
{"property": "core-level binding energies and their shifts (XPS)", "surface": "bare Mo(110)", "species": "SiH2(NHtBu)2 (bis(tert-butylamino)silane), adsorbed whole. Its Si is bonded to 4 Mo of the surface; 2 of its H are each bonded to 1 Mo of the surface; 2 of its N are each bonded to 1 Mo of the surface.", "structure_from": "r²SCAN+rVV10 in our DFT code relaxed it, after a search with a learned potential. It's the lowest structure found in which the adsorbate stays whole, but the search also met a lower product of a reaction. In that functional it lies at -3.77 eV from the clean slab and the free adsorbate.", "series": ["Core levels after adsorption of the disubstituted silanes, SiH2X2, on bare Mo(110), changing the group X", "Core levels after adsorption of SiH2(NHtBu)2 on the close-packed faces of bare metals, changing the metal", "Core levels after adsorption of SiH2(NHtBu)2 on the metals, nitrides and oxides that meet in selective deposition, changing the surface"], "slab": "The slab was cut from the bulk crystal, with 4 atomic layers. The lowest 2 are held at the bulk's places. Its pattern was then repeated in a wider cell. Here its cell has 88 Mo, Si, 22 H, 8 C and 2 N in all, on 1.54 nm², which makes 0.65 of the added species per nm².", "definition": "A binding energy is the energy that takes one electron out of that atom's core shell, with the other electrons relaxed and the nuclei held, as in the main line of an X-ray photoelectron spectrum (XPS). It counts from the Fermi level. For a shift from a gas, the clean face's work function is added. A shift is this line less the other, so that a positive one is a higher binding energy. Its initial-state part is the change in the depth of the shell's Kohn–Sham level without a hole, and its final-state part is the rest, which is negative where the hole is better screened. Satellites, multiplets and vibrations are left out.", "method": "Plane-wave PAW DFT in VASP 6.6.1, in r²SCAN, RPBE and PBEsol, all on that one structure, with a cutoff of 450 eV, real-space projectors, Gaussian smearing of 0.15 eV, a shifted 3×3 mesh, and the Coulomb kernel cut off across the vacuum. The PAW files are Mo_sv, Si_GW, H, C and N_GW. Each energy is the difference of two self-consistent total energies, with and without the hole (ΔSCF). The hole is spherical and has no spin, and the rest of the core is frozen. The runs have no spin. The electron goes to the Fermi level. Our own classical correction, for a charge and its mirror image with the calculated dipole, takes out the repulsion of the hole's periodic images. Charges are Bader's, from critic2, and count the hole's own. They're only a rough guide to a shift, since a hole makes its atom's basin swell, and the border between two atoms of one element moves easily. So a species' gain of Bader electrons overstates what the hole draws from the slab, most of all where its atom is bonded to the surface. A bond here is a distance within about 0.4 Å of the sum of two covalent radii.", "scale": "The calculation gives only differences, so each functional is made to match one measured line of each element, which no shift depends on: Si 2p3/2 at 107.1 eV in SiH4 gas (our estimate from the 107.3 eV that Ozaki et al., 2016 give for Si 2p, which we take for the doublet's centre); N 1s at 405.52 eV in NH3 gas (as given by Jana and Herbert, 2023); C 1s at 290.84 eV in CH4 gas (as given by Wang and Chong, 2025); Mo 3d5/2 at 227.9 eV from the Fermi level in molybdenum (as given by the X-Ray Data Booklet).", "known_errors": "Our lab check was on faces of metals, clean and with atoms or small molecules. r²SCAN missed 19 measured shifts of the substrate's own top atoms by 0.07 eV on average, or 20% of their mean size (RPBE by 0.06 eV and PBEsol by 0.06 eV), and by 0.1 at most, and had the right sign in 15 of the 15 of 0.2 eV or more. It missed 34 binding energies by 0.20 eV on average, or 0.05% (RPBE by 0.26 eV and PBEsol by 0.27 eV), and by 0.7 at most. In a change of those from one species or surface to another it missed by 0.29 eV, or 23% of the changes' mean size. That met our own marks. It had no case like this one, with such a species on this sort of substrate, so these values' errors may be larger. On the molecules by which we chose the PAW files, r²SCAN's shifts differed on average from those of all-electron PySCF, whose whole core relaxes, by 0.18 eV for Si (7%; 6 molecules; 0.11 eV in the final-state part alone), 0.04 eV for N (1%; 8 molecules; 0.02 eV in the final-state part alone), 0.05 eV for C (1%; 10 molecules; 0.03 eV in the final-state part alone) and 0.17 eV for Mo (3%; 4 molecules; 0.04 eV in the final-state part alone). In tests on Al, Cu or Ru, a line moved by 0.02 eV on average and 0.07 at most with the holes twice as far apart, at the same coverage (6 holes, in PBEsol); by 0.01 eV on average and 0.02 at most with a finer k-mesh (6 holes, in PBEsol); by 0.04 eV on average and 0.14 at most with a cutoff of 600 eV and exact projectors (6 holes, in r²SCAN). At the top of a tall species the holes' distance moved one by 0.11 eV. No thicker slab of a metal was tested. No shift of a surface species from a free molecule was checked against measurements, and such a one also has the error of the face's vacuum level. The lines are for this coverage, and include the field of the species in the other cells. In three PBEsol tests outside metals, a quarter of the coverage moved a line by 0.14 to 0.37 eV, or 14 to 27% of the species' change to the vacuum level. A line also depends on its structure: bonds 0.02 Å shorter moved one molecule's Hf 4f by 0.22 eV.", "substrate": {"about": "Its own lines are of a hole in a supercell of 64 atoms of the bulk crystal, at the slab's calculated lattice. The scales' crystals have lattices of their own, so even a pure metal's line can differ a little from the one that sets its scale.", "binding_energy_eV": {"Mo 3d5/2": {"r²SCAN": 227.9, "RPBE": 227.9, "PBEsol": 227.9}}, "clean_face's_work_function_eV": {"r²SCAN": 4.63, "RPBE": 4.45, "PBEsol": 4.74}, "work_function_with_the_species_in_r²SCAN_eV": 3.42}, "lines": [{"line": "Si 2p3/2", "atom": "Si1", "which_is": "Si in SiH2(NHtBu)2, bonded to 2 H and 2 N, and to 4 Mo of the surface", "atoms_like_it_with_itself": 1, "bond_lengths_ang": {"H": [1.68, 1.68], "N": [1.8, 1.8], "surface Mo": [2.49, 2.49, 2.88, 2.88]}, "height_over_the_clean_face's_outermost_heavy_atom_ang": 1.9, "binding_energy_eV": {"r²SCAN": 100.82, "RPBE": 100.8, "PBEsol": 100.78}, "shifts": [{"from": "free SiH2(NHtBu)2's Si bonded to 2 H and 2 N", "eV": {"r²SCAN": -0.82, "RPBE": -0.92, "PBEsol": -0.69}, "initial-state_part_in_r²SCAN_eV": 2.08, "final-state_part_in_r²SCAN_eV": -2.9}], "in_r²SCAN": {"bader_charge_without_and_with_the_hole_e": [2.03, 1.25], "species'_gain_of_bader_electrons_with_the_hole": 0.94, "correction_for_the_hole's_images_already_included_eV": 0.0}}, {"line": "N 1s", "atom": "N2", "which_is": "N in SiH2(NHtBu)2, bonded to H, C and Si, and to Mo of the surface", "atoms_like_it_with_itself": 2, "bond_lengths_ang": {"H": [1.02], "C": [1.5], "Si": [1.8], "surface Mo": [2.51]}, "height_over_the_clean_face's_outermost_heavy_atom_ang": 2.6, "binding_energy_eV": {"r²SCAN": 398.78, "RPBE": 398.78, "PBEsol": 398.87}, "shifts": [{"from": "free SiH2(NHtBu)2's N bonded to H, C and Si", "eV": {"r²SCAN": -0.15, "RPBE": -0.26, "PBEsol": -0.06}, "initial-state_part_in_r²SCAN_eV": 2.44, "final-state_part_in_r²SCAN_eV": -2.59}], "in_r²SCAN": {"bader_charge_without_and_with_the_hole_e": [-1.51, -1.38], "species'_gain_of_bader_electrons_with_the_hole": 0.61, "correction_for_the_hole's_images_already_included_eV": -0.02}}, {"line": "C 1s", "atom": "C3", "which_is": "C in SiH2(NHtBu)2, bonded to N and 3 C", "atoms_like_it_with_itself": 2, "bond_lengths_ang": {"N": [1.5], "C": [1.52, 1.53, 1.53]}, "height_over_the_clean_face's_outermost_heavy_atom_ang": 3.6, "binding_energy_eV": {"r²SCAN": 286.48, "RPBE": 286.47, "PBEsol": 286.51}, "shifts": [{"from": "free SiH2(NHtBu)2's C bonded to N and 3 C", "eV": {"r²SCAN": -0.29, "RPBE": -0.42, "PBEsol": -0.26}, "initial-state_part_in_r²SCAN_eV": 1.58, "final-state_part_in_r²SCAN_eV": -1.87}], "in_r²SCAN": {"bader_charge_without_and_with_the_hole_e": [0.38, -0.7], "species'_gain_of_bader_electrons_with_the_hole": 0.51, "correction_for_the_hole's_images_already_included_eV": -0.05}}, {"line": "C 1s", "atom": "C4", "which_is": "C in SiH2(NHtBu)2, bonded to 3 H and C", "atoms_like_it_with_itself": 6, "bond_lengths_ang": {"H": [1.09, 1.09, 1.11], "C": [1.52]}, "height_over_the_clean_face's_outermost_heavy_atom_ang": 3.2, "binding_energy_eV": {"r²SCAN": 284.66, "RPBE": 284.67, "PBEsol": 284.61}, "shifts": [{"from": "free SiH2(NHtBu)2's C bonded to 3 H and C", "eV": {"r²SCAN": -0.87, "RPBE": -1.0, "PBEsol": -0.83}, "initial-state_part_in_r²SCAN_eV": 1.46, "final-state_part_in_r²SCAN_eV": -2.33}], "in_r²SCAN": {"bader_charge_without_and_with_the_hole_e": [0.02, -1.12], "species'_gain_of_bader_electrons_with_the_hole": 0.48, "range_of_the_like_atoms'_initial-state_shifts_from_this_one_eV": [-0.16, 0.06], "correction_for_the_hole's_images_already_included_eV": -0.03}}, {"line": "Mo 3d5/2", "atom": "Mo5", "which_is": "surface Mo bonded to 10 Mo, and to N and Si of the species", "atoms_like_it_with_itself": 2, "bond_lengths_ang": {"Mo": "2.67 to 3.26", "species N": [2.51], "species Si": [2.88]}, "height_over_the_clean_face's_outermost_heavy_atom_ang": 0.2, "binding_energy_eV": {"r²SCAN": 227.83, "RPBE": 227.81, "PBEsol": 227.82}, "shifts": [{"from": "the substrate's own line", "eV": {"r²SCAN": -0.06, "RPBE": -0.09, "PBEsol": -0.08}, "initial-state_part_in_r²SCAN_eV": 0.1, "final-state_part_in_r²SCAN_eV": -0.16}], "in_r²SCAN": {"bader_charge_without_and_with_the_hole_e": [0.21, -0.24], "correction_for_the_hole's_images_already_included_eV": 0.0}}, {"line": "Mo 3d5/2", "atom": "Mo6", "which_is": "surface Mo bonded to H and 10 Mo, and to Si of the species", "atoms_like_it_with_itself": 2, "bond_lengths_ang": {"H": [1.83], "Mo": "2.65 to 3.21", "species Si": [2.49]}, "height_over_the_clean_face's_outermost_heavy_atom_ang": 0.0, "binding_energy_eV": {"r²SCAN": 227.55, "RPBE": 227.56, "PBEsol": 227.54}, "shifts": [{"from": "the substrate's own line", "eV": {"r²SCAN": -0.35, "RPBE": -0.34, "PBEsol": -0.35}, "initial-state_part_in_r²SCAN_eV": -0.3, "final-state_part_in_r²SCAN_eV": -0.05}], "in_r²SCAN": {"bader_charge_without_and_with_the_hole_e": [0.1, -0.38], "correction_for_the_hole's_images_already_included_eV": 0.0}}], "agreement_of_the_functionals": {"shifts_whose_sign_they_agree_on": 4, "shifts_whose_sign_they_disagree_on": 0, "other_shifts_within_0.1_eV_of_zero_in_one_or_more": 2, "their_mean_span": "0.13 eV, or 32% of the shifts' mean size"}, "clean_face's_top_atoms'_binding_energies_in_r²SCAN_eV": ["Mo bonded to 10 Mo, 0.0 Å deep: 227.71", "Mo bonded to 14 Mo, 2.1 Å deep: 228.03"], "structure": {"about": "In Å, with z along the outward normal. The atoms with lines are numbered, and the rest of the species and the slab's nearest atoms follow.", "cell_ang": [[12.963, 0.0, 0.0], [-6.1, 11.862, 0.0], [0.0, 0.0, 23.0]], "atoms": ["Si1 0.00 0.00 0.00", "N2 1.11 1.22 0.70", "C3 0.90 2.32 1.71", "C4 -0.23 3.26 1.32", "Mo5 1.57 1.68 -1.73", "Mo6 -1.18 1.09 -1.91", "H 1.29 -1.08 -0.08", "H -1.29 1.08 -0.08", "C -2.20 -3.11 1.82", "C -0.90 -2.31 1.71", "C 0.24 -3.25 1.33", "C -0.57 -1.68 3.07", "N -1.11 -1.22 0.70", "H -2.10 -3.89 2.57", "H -3.03 -2.46 2.11", "H -2.45 -3.57 0.86", "H 1.19 -2.74 1.21", "H 0.35 -4.02 2.10", "H -0.01 -3.79 0.39", "H -0.48 -2.45 3.83", "H -1.36 -0.99 3.37", "H 0.37 -1.14 3.02", "H -2.01 -0.79 0.92", "C 2.20 3.10 1.83", "C 0.56 1.69 3.06", "H 3.03 2.45 2.11", "H 2.47 3.56 0.87", "H 2.11 3.89 2.58", "H 0.03 3.80 0.39", "H -1.19 2.76 1.20", "H -0.34 4.03 2.09", "H 1.35 0.99 3.37", "H -0.38 1.14 3.01", "H 0.47 2.46 3.83", "H 2.01 0.79 0.92", "Mo 1.18 -1.09 -1.91", "Mo 0.75 -3.80 -1.85", "Mo -0.75 3.80 -1.85", "Mo -1.57 -1.68 -1.73", "Mo -2.31 2.18 -4.05", "Mo 0.00 0.00 -4.04", "Mo 1.92 4.33 -1.89", "Mo 4.20 2.16 -1.87", "Mo -3.85 0.53 -1.87", "Mo 0.38 2.69 -3.99", "Mo 2.66 0.54 -4.00", "Mo -1.91 -4.33 -1.89", "Mo -2.66 -0.54 -4.00", "Mo 3.04 3.23 -4.01", "Mo -3.44 3.25 -1.91", "Mo 3.85 -0.53 -1.87", "Mo -4.20 -2.15 -1.87", "Mo -0.37 6.48 -1.88", "Mo 0.38 -6.48 -1.88", "Mo 3.45 -3.24 -1.91"]}, "run_times": ["the ground state of a slab in VASP, in PBEsol and then RPBE and then r²SCAN (121 atoms): 9,769 s on 16 vCPUs (AMD EPYC).", "a core hole of a slab in VASP, in PBEsol and then RPBE and then r²SCAN, 6 runs (121 atoms): 7,289 to 8,922 s each on 16 vCPUs (AMD EPYC, Intel Xeon)."]}